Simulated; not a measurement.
{"material": "R-3m HgIn(11-20) on I4₁/amd Mo₂N(001)", "family": "joints between two conductors", "design": {"substrate": "Mo2N", "film": "HgIn", "fit": 1}, "method": "One abrupt interface between two stoichiometric slabs in vacuum, at 0 K, with the film strained to the substrate. Indices are on the axes of each space group's standard setting. Each crystal was relaxed beforehand in r²SCAN+rVV10 in VASP. The learned potential PET-MAD ranked its faces and endings, and with D3 chose the arrangement, and but for magnetic metals and some other magnets set the film's thinning and inner displacements and each slab's far face, which DFT holds as they are. r²SCAN+rVV10 in our DFT code (PAW, 480 eV, dipole correction) relaxed up to 6 Å on each side of the interface, and the same atoms of each slab alone, for up to three pairs of endings. The values are those of the pair with the highest work of separation less the cost of its two cuts, which is the potential's less what the bare slabs gain in DFT.", "check_against_measurements": {"summary": "The works were compared with published values for 30 pairs. The 6 pairs of solid elements, whose values rest on estimated surface energies, were 0.27 J/m² off (root mean square), but the 24 of a metal on a carbide, nitride or boride, mostly measured as liquid drops and then raised by 28% (the median by which the solid metals' calculated surface energies exceed their liquids' measured surface tensions), were 1.3 J/m² too high on average, and their differences hardly beat predicting none (1.15 against 1.26 J/m²). The work functions of 41 faces, nearly all of elements, were 0.31 eV off, and 0.11 eV too low on average. Works between other compounds, and the distance, are unchecked. About a fifth of the library was added after this comparison: most of its magnets, ordered alloys and semimetals, every crystal of over 24 atoms, and those with Pr, Nd or a noble gas.", "properties": {"work of separation": {"bar": "missed, with an error in a change of 1.18 J/m², against a bar of 0.45 and 1.44 for predicting no change", "least_change_taken_as_resolved": "1.45 J/m²"}, "contact potential": {"bar": "missed, with an error in a change of 0.41 eV, against a bar of 0.30 and 0.82 for predicting no change", "least_change_taken_as_resolved": "0.45 eV"}}}, "warnings": ["Nothing tests how far the two crystals would react in time, or whether this interface could be grown. Other faces, endings or oxygen contents can give very different values."], "caution": "Some of these results are doubtful; see the notes after them.", "substrate": {"formula": "Mo2N", "space_group": "I4_1/amd", "lattice_lengths_A": [4.255, 4.255, 7.913], "face": "(001)", "cells_in_the_ending": 1, "outer_planes_before_relaxing": "Mo₂N, Mo₂N at 2.1 Å", "on_the_relaxed_bare_face": "each element's outermost atom lies at a depth of 0.0 Å for N and 0.3 Å for Mo", "bare_work_function_eV": 3.77}, "film": {"formula": "HgIn", "space_group": "R-3m", "lattice_lengths_A": [3.67, 3.67, 12.975], "face": "(11-20)", "cells_in_the_ending": 1, "outer_planes_before_relaxing": "HgIn, HgIn at 1.8 Å", "on_the_relaxed_bare_face": "each element's outermost atom lies at a depth of 0.0 Å for Hg and 0.5 Å for In", "note": "The lattice lengths are the unstrained crystal's, and the bare levels the strained film's.", "bare_work_function_eV": 4.05}, "fit": "2 cells of HgIn(11-20) on 3 of Mo₂N(001), with [2-201] along [110], in 54.3 Å² and 82 atoms; the film is strained by +0.4% and −1.6% in the plane and +1.1% along its normal", "values": {"work_of_separation_J_per_m2": 2.02, "shortest_distance_across_A": 2.69, "contact_potential_eV": 0.28}, "standard_errors": {}, "definitions": {"work_of_separation_J_per_m2": "The energy to part the interface into two relaxed slabs, with the film still strained.", "shortest_distance_across_A": "The shortest distance between an atom of the substrate and one of the film.", "contact_potential_eV": "The film's work function less the substrate's, on the bare faces that join."}, "search": ["the learned potential PET-MAD, with D3's dispersion, relaxed 32 placings, and has a work of separation of 2.08 J/m² for this one", "Mo₂N ends, before relaxing and in one cell of its face, in Mo₂N, Mo₂N at 2.1 Å", "HgIn ends, before relaxing and in one cell of its face, in HgIn, HgIn at 1.8 Å"], "other_endings": [], "bonding": "shortest distance across 2.69 Å (In–N, the film's atom first); contacts within 1.17 times their covalent radii and 0.7 Å of both atoms' shortest: Hg–Mo 14.7 per nm² at 2.93–3.03 Å, In–Mo 7.4 per nm² at 2.94–3.06 Å", "structure": {"cell_A": [[4.255, 4.255, 0.0], [-8.51, 4.255, 0.0], [0.0, 0.0, 38.4]], "symbols": "Mo N Mo Mo N Mo Mo N Mo Mo N Mo Mo N Mo Mo N Mo Mo N Mo Mo N Mo Mo N Mo Mo N Mo Mo N Mo Mo N Mo Mo N Mo Mo N Mo Mo N Mo Mo N Mo Mo N Mo Mo N Mo Hg In Hg In Hg In Hg In Hg In Hg In Hg In Hg In Hg In Hg In Hg In Hg In Hg In Hg In", "substrate_atoms": 54, "positions_from_the_learned_potential_A": [[-2.15, 6.51, 7.85], [-4.28, 6.31, 7.56], [-4.27, 4.22, 7.9], [-2.15, 4.26, 9.61], [-2.17, 6.36, 9.85], [-0.03, 6.33, 9.73], [-4.29, 4.28, 11.65], [-2.18, 4.26, 11.73], [-2.11, 6.39, 11.92], [-4.27, 6.38, 13.53], [-4.17, 4.25, 13.74], [-6.33, 4.26, 13.79], [-2.07, 6.37, 15.75], [-4.17, 6.38, 15.59], [-4.29, 4.25, 15.85], [-2.11, 4.24, 17.62], [-2.24, 6.36, 17.81], [-0.15, 6.39, 17.67], [2.1, 2.26, 7.85], [-0.03, 2.05, 7.56], [-4.27, 8.48, 7.9], [-6.41, 4.26, 9.61], [2.09, 2.11, 9.85], [-4.28, 6.33, 9.73], [-0.03, 0.02, 11.65], [-6.43, 4.26, 11.73], [-6.37, 6.39, 11.92], [-0.01, 2.13, 13.54], [-8.43, 4.25, 13.74], [2.18, 4.25, 13.79], [-6.31, 6.37, 15.69], [0.08, 2.12, 15.6], [4.22, 4.26, 15.86], [-6.37, 4.25, 17.63], [2.03, 2.12, 17.72], [-4.35, 6.39, 17.63], [-2.15, 2.26, 7.85], [-0.03, 6.31, 7.56], [-0.01, 4.22, 7.9], [2.1, 4.26, 9.61], [-2.17, 2.11, 9.85], [-0.03, 2.08, 9.73], [-0.03, 4.28, 11.65], [2.08, 4.26, 11.73], [-2.11, 2.13, 11.92], [-0.01, 6.38, 13.54], [0.08, 4.26, 13.74], [-2.07, 4.25, 13.79], [-2.06, 2.13, 15.72], [-4.18, 2.12, 15.62], [-0.04, 4.26, 15.86], [2.15, 4.25, 17.62], [-2.25, 2.12, 17.75], [-0.13, 2.14, 17.65], [-0.72, 4.46, 30.84], [-2.84, 2.32, 30.68], [-0.72, 1.26, 28.94], [1.41, 3.39, 28.91], [-0.72, 4.44, 27.11], [-2.85, 2.31, 27.11], [-0.72, 1.25, 25.33], [1.4, 3.38, 25.33], [-0.35, 3.92, 22.8], [-3.05, 1.99, 23.53], [-0.59, 0.77, 22.38], [2.1, 2.16, 20.21], [-0.01, 4.2, 19.72], [-2.25, 2.16, 20.27], [-4.98, 6.59, 30.84], [-7.1, 4.45, 30.68], [-4.97, 3.39, 28.94], [-2.85, 5.52, 28.91], [-4.98, 6.57, 27.11], [-7.11, 4.44, 27.11], [-4.98, 3.38, 25.33], [-2.85, 5.51, 25.33], [-5.8, 6.39, 23.08], [-6.76, 3.51, 23.02], [-1.65, 6.42, 20.65], [-3.38, 4.74, 22.43], [-4.25, 4.37, 19.7], [-4.21, 8.46, 19.66]], "relaxed_positions_A": [[-2.15, 6.51, 7.85], [-4.28, 6.31, 7.56], [-4.27, 4.22, 7.9], [-2.15, 4.26, 9.61], [-2.17, 6.36, 9.85], [-0.03, 6.33, 9.73], [-4.29, 4.28, 11.65], [-2.18, 4.26, 11.73], [-2.11, 6.39, 11.92], [-4.27, 6.38, 13.55], [-4.27, 4.25, 13.77], [-6.4, 4.26, 13.82], [-2.14, 6.38, 15.75], [-4.27, 6.38, 15.62], [-4.28, 4.26, 15.88], [-2.15, 4.26, 17.63], [-2.16, 6.38, 17.82], [-0.08, 6.38, 17.69], [2.1, 2.26, 7.85], [-0.03, 2.05, 7.56], [-4.27, 8.48, 7.9], [-6.41, 4.26, 9.61], [2.09, 2.11, 9.85], [-4.28, 6.33, 9.73], [-0.03, 0.02, 11.65], [-6.43, 4.26, 11.73], [-6.37, 6.39, 11.92], [0.01, 2.13, 13.54], [-8.53, 4.26, 13.77], [2.11, 4.25, 13.82], [-6.4, 6.39, 15.71], [-0.01, 2.13, 15.61], [4.22, 4.26, 15.89], [-6.41, 4.27, 17.63], [2.1, 2.13, 17.75], [-4.25, 6.42, 17.68], [-2.15, 2.26, 7.85], [-0.03, 6.31, 7.56], [-0.01, 4.22, 7.9], [2.1, 4.26, 9.61], [-2.17, 2.11, 9.85], [-0.03, 2.08, 9.73], [-0.03, 4.28, 11.65], [2.08, 4.26, 11.73], [-2.11, 2.13, 11.92], [0.0, 6.39, 13.56], [-0.02, 4.26, 13.77], [-2.15, 4.25, 13.82], [-2.12, 2.13, 15.74], [-4.26, 2.13, 15.64], [-0.04, 4.26, 15.89], [2.11, 4.25, 17.65], [-2.19, 2.14, 17.78], [-0.06, 2.13, 17.67], [-0.81, 4.42, 31.05], [-2.93, 2.28, 30.89], [-0.8, 1.22, 29.15], [1.32, 3.35, 29.11], [-0.81, 4.4, 27.32], [-2.94, 2.27, 27.31], [-0.81, 1.21, 25.53], [1.32, 3.34, 25.53], [-0.23, 3.8, 22.75], [-3.12, 1.89, 23.74], [-0.56, 0.76, 22.55], [2.14, 2.19, 20.5], [-0.03, 4.22, 19.74], [-2.22, 2.16, 20.47], [-5.06, 6.54, 31.05], [-7.18, 4.41, 30.89], [-5.06, 3.35, 29.15], [-2.93, 5.48, 29.11], [-5.06, 6.53, 27.32], [-7.19, 4.4, 27.31], [-5.06, 3.34, 25.53], [-2.94, 5.47, 25.53], [-5.7, 6.38, 23.42], [-6.78, 3.46, 23.22], [-1.75, 6.41, 20.77], [-3.45, 4.62, 22.57], [-4.25, 4.34, 19.75], [-4.18, 8.5, 19.76]], "largest_force_eV_per_A": 0.055}, "notes_on_the_results": {"warnings": ["The joined cell has rearranged, moving an atom of Hg in HgIn by 2.3 Å, and another search could end elsewhere.", "Alone, the slab of HgIn has rearranged, moving an atom of Hg by 3.0 Å. Its bare levels are that slab's, and the work is measured against it.", "In the joined cell, through much of the slab of HgIn, some distances between neighbours have changed by about 0.6 Å beyond any strain, so it may no longer have the structure that is named."]}, "run_times": ["structure search with the learned potential PET-MAD and D3 (82 atoms): 194 s on 16 vCPUs (AMD EPYC).", "r²SCAN+rVV10 relaxation of a slab in our DFT code, 3 runs (28 to 82 atoms): 79 to 403 s each on 16 vCPUs (AMD EPYC, Intel Xeon).", "r²SCAN+rVV10 single point of a slab in our DFT code, 3 runs (28 to 82 atoms): 50 to 369 s each on 16 vCPUs (AMD EPYC, Intel Xeon)."]}